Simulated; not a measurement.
{"subject": "A step of wet etching: the Si–Si bond of Si(OSiH₃)(SiH₃)(OH)–SiH₃, attacked in water by F⁻, with 3 further water molecules", "context": "The cluster is a free molecule that stands for one site of silicon with oxygen, with no lattice to hold it. The etchant is met in ammonium fluoride and buffered HF. Clusters and etchants are crossed systematically, so this needn't be a workable etch, and one step's rate isn't a film's etch rate.", "cluster_smiles": "O[Si:1]([SiH3])(O[SiH3])[SiH3:2]", "etchant_smiles": "[F-:3]", "numbered_atoms": "1 is the centre, 2 leaves it, and 3 or an atom like it attacks. Protons on N, O, S and halogens are free to move, so the names are of the starting forms.", "total_charge": -1, "method": {"search": "A learned potential (OrbMol-v2), with a correction for the solvent that we fitted to DFT, searched at random for the complexes, intermediates and saddles, with protons passing directly or by way of the other molecules. It kept only paths on which the named etchant breaks the named bond, though a water may bind the centre too, and which leave the cluster's other bonds whole. So an attack by another of the molecules, on another bond or on a capping group may be faster. Most of that search ran on a quicker network that we taught to copy the potential, which then refined the lowest. All structures are closed shells, so no path by way of radicals, or of the solid's own electrons and holes, was searched.", "structures_and_vibrations": "B3LYP-D4 in PySCF, in a C-PCM continuum of water with SMD's radii (but at least 2 Å for metals), then converged the lowest candidates, followed each saddle downhill to both its ends by relaxations in short steps, and gave the vibrations, by differences of its forces. Its basis is def2-SVP on H to F, and def2-TZVP on heavier atoms without the main groups' f functions, with diffuse functions on N, chalcogens and halogens. Every structure, vibration and energy here is from DFT or beyond. ", "energies": "Final energies are single points by PySCF, in the def2-TZVPD basis with density fitting, in SMD's continuum of water at 25 °C, with SMD18's radii for Br and I and at least 2 Å for each metal. Elements past Kr have def2's scalar-relativistic core potentials, and there is no other relativity, no spin–orbit coupling and no counterpoise correction. The second continuum is C-PCM, with 1.2 times the van der Waals radii (1.32 Å for H, and at least 2.4 Å for metals) and no surface tensions. The values in a vacuum are on the same structures. There most ions with two or more negative charges don't bind their last electrons, which only the basis holds in. CCSD(T) is a composite estimate of its basis limit in a vacuum, with ωB97M-V's solvation energy added: Hartree–Fock in quadruple zeta, MP2's correlation extrapolated from triple and quadruple zeta (both by PySCF), and Psi4's DLPNO-CCSD(T) less its local MP2 in triple zeta, with its normal cut-offs, but for a tight one on pairs and looser ones on triples. The bases are jun-cc-pV(n+d)Z for H, B to F and Al to Cl, cc-pwCVnZ for the d block, and aug-cc-pwCVnZ less its highest diffuse shell for the heavier p block, with core potentials from Cu on. The d block's outer cores and the heavier p block's d shells are correlated, and other cores are frozen. On 14 small reactions of ours, the local approximation was 0.014 eV (0.6% of their mean size) from canonical CCSD(T) on average, and at most 0.04 eV (3%), and bound every complex a little too weakly.", "charges_and_bond_orders": "Charges, Wiberg's bond orders (both in intrinsic atomic orbitals) and frontier levels are ωB97M-V's in SMD. Atoms are numbered by their lines in that point's own structure, and angles are in degrees.", "free_energies": "A free energy adds to each method's energy the zero-point and thermal terms of a rigid rotor and harmonic oscillator, with Grimme's free-rotor entropy for soft modes, at 1 mol/L. Each state is the lowest arrangement that was found for it, with no symmetry number or entropy of conformers, so values are for one bond. Changes of conformer and of hydrogen bonds, the moves of protons away from an intermediate's centre or within the reactants' and products' complexes, and a metal's uptake of water are all taken to be fast.", "barriers_and_rates": "The barrier is the largest rise in free energy along the path, from the separate reactants, their complex, or any intermediate that is reached before that rise's top. B3LYP-D4, with estimated thermal terms, judges which minima off the path are so reached. But where such a minimum seemed deep enough to raise the barrier, and its way in lay within about 30 kJ/mol of that top, ωB97M-V at 25 °C settles it for all methods. Every method's barrier is along the path that is lowest by ωB97M-V, which needn't be its own lowest. Rates are Eyring's, with no tunnelling or recrossing. The continuum is that of pure water at 25 °C at every temperature, which is a rough stand-in for a hot or concentrated bath, and its own entropy is counted in the energy. Bringing molecules together costs a gas's entropy here, so a barrier from the separate reactants probably grows too fast with temperature, by roughly 15 kJ/mol in 100 K, and these rates give no reliable activation energy."}, "known_errors": "These calculations missed their check against measurements, in every method. On 31 measured rates of molecules in water, ωB97M-V's barriers are 13 kJ/mol (17%) off on average, which is over a hundredfold in rate. It orders 49 of 53 clearly different pairs of molecules' rates rightly, but its differences are about as far off as the measured ones are large. Against 19 etch rates of Si, Ge and their compounds, each taken as one site's barrier, it's 27 kJ/mol (30%) off, and orders only 16 of 21 clear pairs rightly, so it doesn't predict selectivities. Its 22 activation energies are 30 kJ/mol (51%) too low on average. No molecule tested an oxidation, fluoride's attack on Si, or any bond of Si or Ge but Si–O, and nothing tested HfO₂, ZrO₂, a low-k film or any III–V compound but AlN. For Si–Si and Si–H bonds, ωB97M-V's barriers are 4 kJ/mol (5%) off on average against five etch rates of silicon, in baths with no oxidant. In our own tests, three new searches in place of the one, with an earlier and less thorough way of following them up, moved 102 barriers by 4 kJ/mol (6%) on average, 13 of them by over 10, and by at most 26. Converging and vibrating the structures again in a triple-zeta basis on every atom moved 21 smaller cases' barriers by 1.2 kJ/mol (1.4%) on average, and by at most 4. The forces leave out the grid's response. Adding it, on a finer grid, moved 34 structures' free energies by 0.3 kJ/mol on average (0.4% of a typical barrier), and by at most 3.", "separate_reactants": {"about": "The zero of every level is the cluster alone at 1 mol/L, and the etchant together with its waters at 1 mol/L, each in the continuum.", "cluster": {"centre": "Si2", "centre's_charge": 1.07, "centre's_neighbours": [{"atoms": "Si2–Si4", "group": "SiH₃, which leaves", "length_ang": 2.353, "bond_order": 0.93, "charge": 0.34}, {"atoms": "Si2–O1", "group": "OH", "length_ang": 1.662, "bond_order": 0.76, "charge": -0.9, "hydrogen_bonds_accepted": 0, "angle_from_the_leaving_atom": 111}, {"atoms": "Si2–Si3", "group": "SiH₃", "length_ang": 2.353, "bond_order": 0.93, "charge": 0.33, "angle_from_the_leaving_atom": 115}, {"atoms": "Si2–O5", "group": "O(Si)", "length_ang": 1.649, "bond_order": 0.72, "charge": -1.01, "hydrogen_bonds_accepted": 0, "angle_from_the_leaving_atom": 106}], "highest_filled_eV": -9.19, "lowest_empty_eV": 0.792}, "etchant_with_its_waters": {"molecules": "F⁻ + 3 H₂O", "highest_filled_eV": -11.043, "imaginary_modes_counted_as_real_per_cm": ["44i"]}}, "mechanism": "associative: the centre takes a new group, and the bond breaks afterwards", "lowest_path_found": [{"point": "the reactants' complex", "molecules": "Si₄H₁₀O₂ + F⁻ + 3 H₂O", "free_energy_at_25_C_kJ_per_mol": {"ωB97M-V": 19.2, "PBE0-D3(BJ)": 16.4, "r²SCAN-D4": 12.7, "LC-ωPBE-D3(BJ)": 22.1, "CCSD(T)": 22.4, "ωB97M-V in C-PCM": 20.4}, "energy_without_thermal_terms_by_ωB97M-V_kJ_per_mol": -49.1, "centre": "Si2", "centre's_charge": 1.06, "centre's_neighbours": [{"atoms": "Si2–Si6", "group": "SiH₃, which leaves", "length_ang": 2.353, "bond_order": 0.93, "charge": 0.33}, {"atoms": "Si2–O1", "group": "OH", "length_ang": 1.645, "bond_order": 0.79, "charge": -0.91, "hydrogen_bonds_accepted": 1, "angle_from_the_leaving_atom": 106}, {"atoms": "Si2–Si3", "group": "SiH₃", "length_ang": 2.355, "bond_order": 0.92, "charge": 0.33, "angle_from_the_leaving_atom": 114}, {"atoms": "Si2–O4", "group": "O(Si)", "length_ang": 1.653, "bond_order": 0.71, "charge": -1.01, "hydrogen_bonds_accepted": 0, "angle_from_the_leaving_atom": 109}]}, {"point": "held point 1", "what": "No clearly lower saddle was found for this part, in which Si2–F7 forms. So B3LYP-D4 held that bond at a series of lengths, and relaxed each structure from its neighbour, starting from an arrangement that the learned potential had searched for. This is that scan's highest point.", "scan's_lengths_ang": [1.87, 1.97, 2.12, 2.28, 2.44], "scan's_B3LYP-D4_energies_above_a_minimum_with_the_bond_whole_kJ_per_mol": [4.3, 2.0, 1.2, 0.8, 0.6], "free_energy_at_25_C_kJ_per_mol": {"ωB97M-V": 19.5, "PBE0-D3(BJ)": 30.3, "r²SCAN-D4": 20.1, "LC-ωPBE-D3(BJ)": 34.0, "CCSD(T)": 28.5, "ωB97M-V in C-PCM": 19.3}, "energy_without_thermal_terms_by_ωB97M-V_kJ_per_mol": -57.6, "note": "By ωB97M-V, with the thermal terms, it lies under a neighbouring minimum, and so is no barrier from that side.", "centre": "Si2", "centre's_charge": 1.14, "centre's_neighbours": [{"atoms": "Si2–Si6", "group": "SiH₃, which leaves", "length_ang": 2.357, "bond_order": 0.9, "charge": 0.3}, {"atoms": "Si2–O1", "group": "OH", "length_ang": 1.684, "bond_order": 0.71, "charge": -0.92, "hydrogen_bonds_accepted": 0, "angle_from_the_leaving_atom": 120}, {"atoms": "Si2–Si3", "group": "SiH₃", "length_ang": 2.362, "bond_order": 0.89, "charge": 0.28, "angle_from_the_leaving_atom": 120}, {"atoms": "Si2–O4", "group": "O(Si)", "length_ang": 1.76, "bond_order": 0.54, "charge": -1.05, "hydrogen_bonds_accepted": 0, "angle_from_the_leaving_atom": 94}, {"atoms": "Si2–F7", "group": "F", "length_ang": 1.87, "bond_order": 0.34, "charge": -0.62, "hydrogen_bonds_accepted": 2, "angle_from_the_leaving_atom": 84}]}, {"point": "intermediate 1", "what": "an adduct", "molecules": "Si₄H₁₀O₂F⁻ + 3 H₂O", "free_energy_at_25_C_kJ_per_mol": {"ωB97M-V": 23.0, "PBE0-D3(BJ)": 31.6, "r²SCAN-D4": 23.8, "LC-ωPBE-D3(BJ)": 34.0, "CCSD(T)": 31.5, "ωB97M-V in C-PCM": 19.1}, "energy_without_thermal_terms_by_ωB97M-V_kJ_per_mol": -54.9, "centre": "Si2", "centre's_charge": 1.13, "centre's_neighbours": [{"atoms": "Si2–Si6", "group": "SiH₃, which leaves", "length_ang": 2.357, "bond_order": 0.9, "charge": 0.3}, {"atoms": "Si2–O1", "group": "OH", "length_ang": 1.71, "bond_order": 0.66, "charge": -0.86, "hydrogen_bonds_accepted": 1, "angle_from_the_leaving_atom": 118}, {"atoms": "Si2–Si3", "group": "SiH₃", "length_ang": 2.355, "bond_order": 0.91, "charge": 0.3, "angle_from_the_leaving_atom": 121}, {"atoms": "Si2–O4", "group": "O(Si)", "length_ang": 1.76, "bond_order": 0.54, "charge": -1.05, "hydrogen_bonds_accepted": 0, "angle_from_the_leaving_atom": 97}, {"atoms": "Si2–F7", "group": "F", "length_ang": 1.857, "bond_order": 0.37, "charge": -0.65, "hydrogen_bonds_accepted": 1, "angle_from_the_leaving_atom": 85}]}, {"point": "saddle 1", "what": "Between the two ends of its descents, Si2–Si6 breaks and H11 moves from O1 to Si6.", "unstable_mode_per_cm": "48i", "that_mode_mostly_changes": ["Si2–Si6", "Si6–H11"], "free_energy_at_25_C_kJ_per_mol": {"ωB97M-V": 40.2, "PBE0-D3(BJ)": 49.7, "r²SCAN-D4": 45.0, "LC-ωPBE-D3(BJ)": 64.8, "CCSD(T)": 48.6, "ωB97M-V in C-PCM": 32.8}, "energy_without_thermal_terms_by_ωB97M-V_kJ_per_mol": -26.5, "centre": "Si2", "centre's_charge": 1.5, "centre's_neighbours": [{"atoms": "Si2–Si6", "group": "SiH₃, which leaves", "length_ang": 3.34, "bond_order": 0.18, "charge": -0.26}, {"atoms": "Si2–O1", "group": "OH", "length_ang": 1.666, "bond_order": 0.7, "charge": -0.86, "hydrogen_bonds_accepted": 2, "angle_from_the_leaving_atom": 78}, {"atoms": "Si2–Si3", "group": "SiH₃", "length_ang": 2.324, "bond_order": 0.92, "charge": 0.32, "angle_from_the_leaving_atom": 74}, {"atoms": "Si2–O4", "group": "O(Si)", "length_ang": 1.634, "bond_order": 0.73, "charge": -1.01, "hydrogen_bonds_accepted": 0, "angle_from_the_leaving_atom": 86}, {"atoms": "Si2–F7", "group": "F", "length_ang": 1.644, "bond_order": 0.57, "charge": -0.61, "hydrogen_bonds_accepted": 0, "angle_from_the_leaving_atom": 173}], "other_changing_bonds": [{"atoms": "Si6–H11", "length_ang": 2.687, "bond_order": 0.03}], "other_imaginary_modes_counted_as_real_per_cm": ["6i"]}, {"point": "the products' complex", "molecules": "Si₃H₆O₂F⁻ + SiH₄ + 3 H₂O", "free_energy_at_25_C_kJ_per_mol": {"ωB97M-V": -87.1, "PBE0-D3(BJ)": -65.2, "r²SCAN-D4": -84.2, "LC-ωPBE-D3(BJ)": -67.6, "CCSD(T)": -81.9, "ωB97M-V in C-PCM": -88.3}, "energy_without_thermal_terms_by_ωB97M-V_kJ_per_mol": -151.4, "centre": "Si2", "centre's_charge": 1.55, "centre's_neighbours": [{"atoms": "Si2–Si6", "group": "SiH₄, which leaves", "length_ang": 4.106, "bond_order": 0, "charge": 0.56}, {"atoms": "Si2–O1", "group": "O", "length_ang": 1.578, "bond_order": 1.01, "charge": -1.07, "hydrogen_bonds_accepted": 2}, {"atoms": "Si2–Si3", "group": "SiH₃", "length_ang": 2.344, "bond_order": 0.89, "charge": 0.27}, {"atoms": "Si2–O4", "group": "O(Si)", "length_ang": 1.65, "bond_order": 0.68, "charge": -1.02, "hydrogen_bonds_accepted": 0}, {"atoms": "Si2–F7", "group": "F", "length_ang": 1.65, "bond_order": 0.57, "charge": -0.61, "hydrogen_bonds_accepted": 0}]}], "barrier": {"at_25_C_kJ_per_mol": {"ωB97M-V": 40.2, "PBE0-D3(BJ)": 49.7, "r²SCAN-D4": 45.0, "LC-ωPBE-D3(BJ)": 64.8, "CCSD(T)": 48.6, "ωB97M-V in C-PCM": 32.8}, "range_over_the_methods_kJ_per_mol": 32.0, "that_range_as_percent_of_ωB97M-V's_barrier": 80, "by_ωB97M-V_it_runs": "from the separate reactants to saddle 1", "its_parts_by_ωB97M-V_kJ_per_mol": {"energy_in_a_vacuum": -107.3, "the_continuum": 80.8, "zero_point_energy": 9.4, "thermal_enthalpy": -2.4, "minus_T_times_entropy": 59.7}, "the_same_rise_by_the_structures'_B3LYP-D4_kJ_per_mol": 67.7}, "rates": [{"celsius": 25, "barrier_by_ωB97M-V_kJ_per_mol": 40.2, "log10_of_the_rate_per_second_with_1_mol_per_L_of_etchant": {"ωB97M-V": 5.7, "PBE0-D3(BJ)": 4.1, "r²SCAN-D4": 4.9, "LC-ωPBE-D3(BJ)": 1.4, "CCSD(T)": 4.3, "ωB97M-V in C-PCM": 7.1}, "log10_of_the_dilute_rate_constant_from_the_separate_reactants_by_ωB97M-V_L_per_mol_s": 5.7}, {"celsius": 80, "barrier_by_ωB97M-V_kJ_per_mol": 50.7, "log10_of_the_rate_per_second_with_1_mol_per_L_of_etchant": {"ωB97M-V": 5.4, "PBE0-D3(BJ)": 4.0, "r²SCAN-D4": 4.7, "LC-ωPBE-D3(BJ)": 1.7, "CCSD(T)": 4.1, "ωB97M-V in C-PCM": 6.5}}], "another_path": {"mechanism": "associative: the centre takes a new group, and the bond breaks afterwards", "points": ["the reactants' complex", "held point 1", "intermediate 1", {"point": "saddle 2", "what": "Between the two ends of its descents, Si2–Si6 breaks.", "unstable_mode_per_cm": "78i", "that_mode_mostly_changes": ["Si2–Si6"], "free_energy_at_25_C_kJ_per_mol": {"ωB97M-V": 41.4, "PBE0-D3(BJ)": 48.3, "r²SCAN-D4": 41.9, "LC-ωPBE-D3(BJ)": 65.0, "CCSD(T)": 53.0, "ωB97M-V in C-PCM": 32.6}, "energy_without_thermal_terms_by_ωB97M-V_kJ_per_mol": -35.6, "centre": "Si2", "centre's_charge": 1.46, "centre's_neighbours": [{"atoms": "Si2–Si6", "group": "SiH₃, which leaves", "length_ang": 3.079, "bond_order": 0.3, "charge": -0.19}, {"atoms": "Si2–O1", "group": "OH", "length_ang": 1.653, "bond_order": 0.74, "charge": -0.89, "hydrogen_bonds_accepted": 1, "angle_from_the_leaving_atom": 86}, {"atoms": "Si2–Si3", "group": "SiH₃", "length_ang": 2.321, "bond_order": 0.92, "charge": 0.31, "angle_from_the_leaving_atom": 76}, {"atoms": "Si2–O4", "group": "O(Si)", "length_ang": 1.652, "bond_order": 0.7, "charge": -1.01, "hydrogen_bonds_accepted": 0, "angle_from_the_leaving_atom": 87}, {"atoms": "Si2–F7", "group": "F", "length_ang": 1.675, "bond_order": 0.52, "charge": -0.63, "hydrogen_bonds_accepted": 0, "angle_from_the_leaving_atom": 176}]}, {"point": "intermediate 2", "what": "an intermediate with the bond broken and a new group on the centre", "molecules": "Si₃H₇O₂F + SiH₃⁻ + 3 H₂O", "free_energy_at_25_C_kJ_per_mol": {"ωB97M-V": 29.9, "PBE0-D3(BJ)": 39.2, "r²SCAN-D4": 31.0, "LC-ωPBE-D3(BJ)": 55.5, "CCSD(T)": 39.4, "ωB97M-V in C-PCM": 23.9}, "energy_without_thermal_terms_by_ωB97M-V_kJ_per_mol": -37.8, "centre": "Si2", "centre's_charge": 1.58, "centre's_neighbours": [{"atoms": "Si2–Si6", "group": "SiH₃, which leaves", "length_ang": 4.211, "bond_order": 0, "charge": -0.28}, {"atoms": "Si2–O1", "group": "OH", "length_ang": 1.631, "bond_order": 0.78, "charge": -0.91, "hydrogen_bonds_accepted": 1, "angle_from_the_leaving_atom": 87}, {"atoms": "Si2–Si3", "group": "SiH₃", "length_ang": 2.34, "bond_order": 0.91, "charge": 0.32, "angle_from_the_leaving_atom": 68}, {"atoms": "Si2–O4", "group": "O(Si)", "length_ang": 1.62, "bond_order": 0.75, "charge": -1.01, "hydrogen_bonds_accepted": 0, "angle_from_the_leaving_atom": 69}, {"atoms": "Si2–F7", "group": "F", "length_ang": 1.626, "bond_order": 0.61, "charge": -0.59, "hydrogen_bonds_accepted": 0, "angle_from_the_leaving_atom": 170}]}, {"point": "saddle 3", "what": "Between the two ends of its descents, H11 moves from O1 to O8 and H22 moves from O8 to Si6.", "unstable_mode_per_cm": "1146i", "that_mode_mostly_changes": ["O8–H22", "Si6–H22"], "free_energy_at_25_C_kJ_per_mol": {"ωB97M-V": 40.6, "PBE0-D3(BJ)": 42.9, "r²SCAN-D4": 26.6, "LC-ωPBE-D3(BJ)": 59.2, "CCSD(T)": 51.6, "ωB97M-V in C-PCM": 32.8}, "energy_without_thermal_terms_by_ωB97M-V_kJ_per_mol": -15.8, "centre": "Si2", "centre's_charge": 1.58, "centre's_neighbours": [{"atoms": "Si2–Si6", "group": "SiH₃, which leaves", "length_ang": 4.19, "bond_order": 0, "charge": -0.01}, {"atoms": "Si2–O1", "group": "OH", "length_ang": 1.622, "bond_order": 0.8, "charge": -0.94, "hydrogen_bonds_accepted": 1, "angle_from_the_leaving_atom": 85}, {"atoms": "Si2–Si3", "group": "SiH₃", "length_ang": 2.341, "bond_order": 0.91, "charge": 0.31, "angle_from_the_leaving_atom": 69}, {"atoms": "Si2–O4", "group": "O(Si)", "length_ang": 1.625, "bond_order": 0.74, "charge": -1.01, "hydrogen_bonds_accepted": 0, "angle_from_the_leaving_atom": 69}, {"atoms": "Si2–F7", "group": "F", "length_ang": 1.627, "bond_order": 0.61, "charge": -0.59, "hydrogen_bonds_accepted": 0, "angle_from_the_leaving_atom": 171}], "other_changing_bonds": [{"atoms": "O1–H11", "length_ang": 1.041, "bond_order": 0.62}, {"atoms": "Si6–H22", "length_ang": 1.845, "bond_order": 0.56}, {"atoms": "O8–H11", "length_ang": 1.494, "bond_order": 0.22}, {"atoms": "O8–H22", "length_ang": 1.251, "bond_order": 0.39}]}, "the products' complex"], "barrier_at_25_C_kJ_per_mol": {"ωB97M-V": 41.4, "PBE0-D3(BJ)": 48.3, "r²SCAN-D4": 41.9, "LC-ωPBE-D3(BJ)": 65.0, "CCSD(T)": 53.0, "ωB97M-V in C-PCM": 32.8}}, "net_reaction": {"about": "That bond's reaction with the neutral reagent, between separate molecules in the continuum with no explicit water, each at 1 mol/L but for water, which is pure. Against eight measured equilibria, ωB97M-V's net reactions are 28 kJ/mol (109%) too favourable for the four in which HF replaces a borate's OH, and 6 (47%) off on average for the rest. Against the NBS tables (Wagman et al., J. Phys. Chem. Ref. Data 11, Suppl. 2, 1982), ωB97M-V in SMD hydrates a lone HF 14 kJ/mol (43%) too weakly, and a water 4 kJ/mol (16%) too strongly, which by itself makes the side with HF too high.", "smiles": "F + O[Si]([SiH3])([SiH3])O[SiH3] >> O[Si](F)([SiH3])O[SiH3] + [SiH4]", "free_energy_at_25_C_kJ_per_mol": {"ωB97M-V": -163.4, "PBE0-D3(BJ)": -139.6, "r²SCAN-D4": -159.2, "LC-ωPBE-D3(BJ)": -146.7, "CCSD(T)": -158.3, "ωB97M-V in C-PCM": -165.1}, "energy_without_thermal_terms_by_ωB97M-V_kJ_per_mol": -156.7}, "starts_in_the_search": 8644, "series": ["Si(SiH₃)(OH)R–SiH₃, in which what changes is the group R on the centre", "Si(OSiH₃)(SiH₃)(OH)–SiH₃ with each etchant"], "structures_ang": {"the separate cluster": ["O 1.835 -0.518 0.989", "Si 0.522 0.165 0.232", "Si 0.935 -0.160 -2.062", "Si 0.239 2.407 0.884", "O -0.864 -0.613 0.672", "Si -1.834 -1.936 0.521", "H 1.948 -0.393 1.944", "H -0.222 0.324 -2.860", "H 2.146 0.598 -2.476", "H 1.149 -1.601 -2.360", "H 1.430 3.215 0.508", "H 0.049 2.498 2.357", "H -0.956 2.988 0.215", "H -3.223 -1.529 0.833", "H -1.396 -2.989 1.469", "H -1.759 -2.456 -0.867"], "the reactants' complex": ["O 1.124 -0.260 -0.835", "Si 1.070 0.467 0.640", "Si 1.369 2.797 0.477", "O -0.409 0.248 1.344", "Si -1.683 -0.757 1.617", "Si 2.703 -0.607 1.950", "F -0.570 0.380 -2.541", "O -2.318 1.878 -1.279", "O -1.881 -1.878 -2.536", "O 0.224 -2.947 -0.985", "H 0.455 0.031 -1.554", "H 2.676 3.117 -0.157", "H 0.289 3.418 -0.340", "H 1.345 3.421 1.828", "H -1.214 -2.007 2.265", "H -2.627 -0.056 2.518", "H -2.366 -1.091 0.346", "H 4.060 -0.407 1.373", "H 2.436 -2.070 2.023", "H 2.704 -0.062 3.335", "H -1.638 1.332 -1.755", "H -1.809 2.584 -0.854", "H -1.420 -0.994 -2.561", "H -2.626 -1.749 -1.930", "H 0.670 -2.084 -0.864", "H -0.561 -2.704 -1.524"], "held point 1": ["O -0.944 0.552 0.810", "Si 0.448 0.667 -0.132", "Si 0.239 0.523 -2.480", "O 0.445 2.426 -0.074", "Si -0.734 3.551 -0.094", "Si 2.572 0.475 0.872", "F 0.532 -1.200 -0.203", "O -1.515 -2.781 -1.063", "O -2.176 -1.936 1.551", "O 0.489 -2.738 2.051", "H -1.301 -0.339 1.006", "H -0.011 1.827 -3.162", "H 1.483 -0.033 -3.094", "H -0.863 -0.394 -2.904", "H -0.157 4.846 -0.545", "H -1.839 3.190 -1.025", "H -1.333 3.767 1.252", "H 2.521 -0.380 2.097", "H 3.196 1.766 1.287", "H 3.550 -0.188 -0.042", "H -0.736 -2.214 -0.873", "H -2.164 -2.300 0.639", "H -1.341 -2.283 1.934", "H -1.961 -2.341 -1.803", "H 0.629 -2.192 1.247", "H 0.972 -2.270 2.750"], "intermediate 1": ["O -1.324 0.001 0.175", "Si -0.057 -0.013 -0.973", "Si 2.160 -0.368 -0.261", "O 0.175 1.724 -0.807", "Si -0.808 3.017 -0.669", "Si -0.616 0.007 -3.262", "F -0.309 -1.848 -1.107", "O 0.786 -1.647 3.155", "O -0.186 -3.367 1.167", "O -0.502 0.723 2.671", "H -1.735 -0.869 0.292", "H 3.113 0.233 -1.242", "H 2.426 0.320 1.037", "H 2.578 -1.789 -0.088", "H -0.082 4.230 -1.129", "H -2.036 2.867 -1.499", "H -1.239 3.248 0.736", "H -1.935 -0.645 -3.524", "H 0.387 -0.764 -4.056", "H -0.683 1.364 -3.880", "H 1.732 -1.465 3.045", "H 0.172 -2.751 1.845", "H -0.215 -2.840 0.342", "H 0.343 -0.772 3.025", "H -0.867 0.526 1.773", "H -1.277 0.878 3.232"], "saddle 1": ["O 0.186 0.596 -0.655", "Si 0.452 -0.242 0.761", "Si 2.439 -1.411 1.054", "O -0.895 -0.955 1.349", "Si -2.039 -2.096 1.002", "Si 0.460 -2.682 -1.520", "F 0.574 1.064 1.752", "O -2.390 1.960 -0.476", "O 1.084 3.216 -1.003", "O -1.097 4.370 0.210", "H 0.181 -0.011 -1.420", "H 3.222 -1.437 -0.206", "H 3.294 -0.780 2.106", "H 2.140 -2.795 1.492", "H -1.447 -3.452 0.954", "H -2.716 -1.788 -0.277", "H -3.025 -2.035 2.109", "H -0.776 -3.277 -2.183", "H 1.056 -3.977 -0.991", "H 1.327 -2.554 -2.769", "H -2.035 2.833 -0.196", "H -1.584 1.430 -0.621", "H 0.836 2.269 -0.913", "H -0.940 4.434 1.164", "H -0.248 4.029 -0.166", "H 1.940 3.294 -0.555"], "the products' complex": ["O -0.366 0.372 1.642", "Si 1.021 -0.352 1.434", "Si 0.923 -2.692 1.335", "O 1.865 0.159 0.112", "Si 2.813 1.308 -0.582", "Si -0.273 -0.372 -2.463", "F 2.042 -0.008 2.682", "O -1.068 2.524 0.273", "O -2.621 -0.925 1.165", "O -3.367 1.152 -0.585", "H -0.743 1.720 0.783", "H 2.286 -3.292 1.292", "H 0.190 -3.144 0.123", "H 0.221 -3.246 2.525", "H 3.231 0.821 -1.917", "H 2.060 2.578 -0.735", "H 4.013 1.554 0.255", "H 0.005 1.068 -2.253", "H 0.990 -1.080 -2.783", "H -1.211 -0.520 -3.605", "H -0.432 2.635 -0.448", "H -0.883 -0.959 -1.251", "H -1.760 -0.455 1.385", "H -3.120 -0.940 1.995", "H -3.222 0.372 -0.005", "H -2.594 1.722 -0.372"], "saddle 2": ["O 0.791 1.407 0.174", "Si 1.026 0.289 1.367", "Si 2.931 -1.031 1.492", "O -0.365 -0.270 2.061", "Si -1.661 -1.232 1.739", "Si 0.617 -1.846 -0.814", "F 1.373 1.416 2.556", "O -1.759 2.526 0.254", "O -2.290 1.295 -2.152", "O 0.423 1.086 -2.470", "H 0.707 1.156 -0.784", "H 3.584 -1.130 0.161", "H 3.973 -0.544 2.453", "H 2.540 -2.395 1.935", "H -1.268 -2.649 1.555", "H -2.399 -0.759 0.545", "H -2.549 -1.136 2.925", "H -0.742 -2.050 -1.464", "H 1.006 -3.304 -0.637", "H 1.416 -1.552 -2.079", "H -1.714 3.493 0.198", "H -0.820 2.229 0.298", "H -2.724 1.909 -2.762", "H 0.675 0.198 -2.770", "H -0.567 1.104 -2.482", "H -2.204 1.791 -1.300"], "intermediate 2": ["O -1.205 0.755 1.374", "Si -0.475 -0.638 1.805", "Si 1.609 -0.380 2.838", "O -0.449 -1.720 0.599", "Si -0.513 -2.205 -0.975", "Si 2.542 0.313 -0.974", "F -1.499 -1.258 2.906", "O -0.084 2.196 -0.533", "O -3.459 0.311 -0.399", "O -1.933 1.477 -2.460", "H -0.769 1.356 0.696", "H 2.371 0.721 2.202", "H 2.386 -1.642 2.760", "H 1.390 -0.043 4.270", "H 0.560 -3.199 -1.203", "H -0.337 -1.049 -1.882", "H -1.831 -2.837 -1.221", "H 3.960 0.640 -0.510", "H 2.412 -1.018 -0.239", "H 2.915 -0.267 -2.338", "H 0.171 3.114 -0.348", "H 0.791 1.692 -0.706", "H -3.000 0.685 -1.184", "H -2.808 0.443 0.316", "H -1.507 0.762 -2.957", "H -1.237 1.790 -1.834"], "saddle 3": ["O -1.212 0.734 1.349", "Si -0.496 -0.642 1.824", "Si 1.584 -0.358 2.859", "O -0.428 -1.751 0.638", "Si -0.541 -2.241 -0.932", "Si 2.432 0.346 -1.007", "F -1.518 -1.266 2.925", "O -0.077 2.076 -0.474", "O -3.407 0.321 -0.468", "O -1.822 1.539 -2.450", "H -0.740 1.334 0.641", "H 2.359 0.699 2.164", "H 2.356 -1.626 2.840", "H 1.379 0.056 4.272", "H 0.516 -3.247 -1.179", "H -0.367 -1.091 -1.846", "H -1.871 -2.857 -1.150", "H 3.794 0.858 -0.592", "H 2.416 -1.004 -0.324", "H 2.697 -0.062 -2.441", "H 0.217 2.972 -0.245", "H 0.965 1.421 -0.694", "H -2.935 0.713 -1.237", "H -2.764 0.436 0.259", "H -1.391 0.842 -2.966", "H -1.145 1.798 -1.765"]}, "run_times": ["search by a learned potential (OrbMol-v2) plus a model of solvation (26 atoms): 478 s on 32 vCPUs (AMD EPYC).", "convergence of saddles, with the descents to their ends, by B3LYP-D4 in C-PCM water, in PySCF, 4 runs (26 atoms): 514 to 1,330 s each on 8 vCPUs (AMD EPYC).", "relaxation of the lowest candidates by B3LYP-D4 in C-PCM water, in PySCF, 5 runs (26 atoms): 61 to 465 s each on 8 vCPUs (AMD EPYC, Intel Xeon).", "vibrations by B3LYP-D4 in C-PCM water, in PySCF, 11 runs (13 to 26 atoms): 105 to 1,179 s each on 16 vCPUs (AMD EPYC, Intel Xeon).", "def2-TZVPD single points in PySCF, in four functionals in SMD water, and in ωB97M-V also in C-PCM and a vacuum, 14 runs (2 to 26 atoms): 11 to 887 s each on 4 vCPUs (AMD EPYC, Intel Xeon).", "search by a learned potential (OrbMol-v2) plus a model of solvation, 5 runs (10 to 26 atoms): 94 to 787 s each on 16 vCPUs (AMD EPYC, Intel Xeon).", "relaxed scan of a bond by B3LYP-D4 in C-PCM water, in PySCF (26 atoms): 404 s on 8 vCPUs (Intel Xeon).", "relaxation of the lowest candidates by B3LYP-D4 in C-PCM water, in PySCF, 5 runs (2 to 16 atoms): 12 to 224 s each on 4 vCPUs (AMD EPYC, Intel Xeon).", "vibrations by B3LYP-D4 in C-PCM water, in PySCF, 3 runs (2 to 10 atoms): 7 to 75 s each on 4 vCPUs (AMD EPYC, Intel Xeon).", "search by a learned potential (OrbMol-v2) plus a model of solvation, 2 runs (2 to 5 atoms): 11 to 16 s each on 4 vCPUs (AMD EPYC)."]}